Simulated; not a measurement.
{"formula": "CaPbCdCl6", "space_group": "P-31c", "property": "refractive index and optical absorption", "method": {"name": "r²SCAN with spin–orbit coupling, by independent particles, with the shift that would give HSE06's gap without the coupling, and without excitons, local fields or phonons", "program": "dft", "known_error": "In our tests it missed 15 measured gaps of compounds of Tl, Pb or Bi by 0.4 eV on average, mostly too low, and eight refractive indices were 4% too high."}, "notes": ["Each transition is smeared by 0.1 eV, which limits how well an onset is placed.", "In our tests on five halides of Tl or Pb, HSE06's gap with the coupling was 0.4 to 1.0 eV narrower than the measured one.", "The remaining notes are on the crystal's structure and ground state.", "Without spin–orbit coupling, the gap in r²SCAN+rVV10 of a halide of Tl or Pb is typically about 10% too narrow.", "With spin–orbit coupling a gap in r²SCAN+rVV10 is usually too narrow, so it needn't be nearer the real one than the gap without."], "structure": {"cell": {"a": 6.851, "c": 12.317}, "sites": [["Ca", "2c", "1/3", "2/3", 0.25], ["Pb", "2b", 0, 0, 0], ["Cd", "2d", "2/3", "1/3", 0.25], ["Cl", "12i", 0.0106, 0.3585, 0.6287]], "relaxed_in": "r²SCAN+rVV10", "starting_structure": "a calculated one from the Alexandria database"}, "values": {"refractive_index_at_long_wavelengths": 1.88, "electronic_permittivity": 3.54, "refractive_index_at_589_nm": 1.94, "refractive_index_at_589_nm_by_polarisation": {"across c": 1.94, "along c": 1.92}, "birefringence_at_long_wavelengths": 0.019, "birefringence_at_589_nm": 0.02, "abbe_number": 22, "onset_of_direct_absorption_at_1_per_μm_eV": 4.15, "onset_above_band_gap_eV": 0.01, "onset_of_direct_absorption_at_10_per_μm_eV": 4.34, "direct_absorption_at_589_nm_per_μm": 0, "efficiency_of_an_ideal_solar_cell_0.5_μm_thick_by_direct_absorption_percent": 0.0}, "ground_state": {"method": "r²SCAN+rVV10", "program": "dft", "energy_above_hull_meV_per_atom": 34, "magnetic_order": "none"}, "notes_on_the_results": {"notes": ["Every transition is moved up by 0.58 eV, which without the coupling would make the least direct gap 4.84 eV, as in HSE06. The coupling narrows r²SCAN's least direct gap by 0.70 eV, to 3.57 eV, which the shift makes 4.15 eV. It narrows r²SCAN's band gap by 0.57 eV, and the same change turns the 4.71 eV in HSE06 into 4.14 eV.", "Up to 11 eV, the mean ε₂, smoothed by 0.1 eV, has peaks of 2.0 at 4.6 eV, 4.0 at 6.4 eV and 3.9 at 10.2 eV.", "Without the coupling, by the same functional and shift, absorption would reach 1 per μm at 4.84 eV, which is 0.13 eV above its band gap of 4.71 eV; the index at 589 nm would be 1.91; the Abbe number would be 26.6; a film's efficiency would be 0.0%."]}, "run_times": {"this_property": ["r²SCAN single point, 2 runs (18 atoms): 20 s (32 k-points) and 26 s (75 k-points) on 4 vCPUs (Intel Xeon).", "r²SCAN single point with band energies, 2 runs (18 atoms, 32 k-points): 10 s (bands at 25 k-points) and 13 s (bands at 21 k-points) on 16 vCPUs (Intel Xeon).", "r²SCAN single point with band energies, 2 runs (18 atoms, 32 k-points): 21 s (bands at 6 k-points) and 32 s (bands at 16 k-points) on 4 vCPUs (Intel Xeon).", "HSE06 single point with band energies (18 atoms, 12 k-points, bands at 4 k-points): 28 s on 16 vCPUs (Intel Xeon).", "r²SCAN+SOC single point with band energies (18 atoms, 32 k-points, with a search for the band edges over many further k-points): 21 s on 16 vCPUs (Intel Xeon).", "r²SCAN+SOC single point with independent-particle optics (18 atoms, 48 k-points, 1,296-point k-mesh for the optics, 370 bands): 21 min on 16 vCPUs (Intel Xeon).", "r²SCAN single point with independent-particle optics (18 atoms, 48 k-points, 1,296-point k-mesh for the optics, 185 bands): 82 s on 16 vCPUs (Intel Xeon).", "r²SCAN single point with independent-particle optics (18 atoms, 48 k-points, 185 bands, k·p interpolation between the k-points): 2.0 min on 4 vCPUs (Intel Xeon).", "Together these used 6.5 vCPU-hours."]}}